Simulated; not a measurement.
{"formula": "NbH", "space_group": "Cccm", "property": "surface energy and work function", "of": {"face": "(1 1 0)", "terminations": ["Nb, with NbH2 at 1.42 Å beneath it as cut", "NbH2, with Nb at 1.42 Å beneath it as cut"]}, "method": {"name": "r²SCAN on a slab", "program": "dft", "known_error": "In our r²SCAN tests, work functions were 0.2 eV too low on average and up to 0.7 (37 faces of 16 crystals), and five elements' mean surface energies within 21% of measurement; compounds' are untested."}, "notes": ["The surface stress is rough: in our test on one face of a metal, it went from 0.8 to 1.9 N/m with the mesh and the thickness.", "The cut breaks 54.7 Nb–Nb (2.98 to 3.51 Å) and 13.7 Nb–H (1.93 Å) bonds per nm², for the two new faces together.", "The slab's two sides differ, so its energy and stress are their means, and any pair of numbers is in the order of the terminations.", "The slab is bare and stoichiometric. A learned potential (PET-OMat) chose its cut and starting positions, from which r²SCAN relaxed it, with its middle held. A reconstruction may have been missed, and no other thickness was tried."], "values": {"mean_surface_energy_J_per_m2": 2.26, "work_function_eV": [3.95, 3.78], "mean_tensile_surface_stress_averaged_over_directions_N_per_m": 1.6, "outer_atoms_move_out_from_slab_middle_A": [{"Nb": -0.17}, {"Nb": -0.26, "H": 0.21}]}, "structure": {"cell": {"a": 3.506, "b": 4.828, "c": 4.906}, "sites": [["Nb", "4e", 0.25, 0.25, 0], ["H", "4a", 0, 0, 0.25]], "relaxed_in": "r²SCAN", "starting_structure": "a calculated one from the Materials Cloud three-dimensional crystals database, as copied in the data set Massive Atomic Diversity", "slab": {"atoms": 24, "thickness_A": 17.0, "surface_cell": {"a": 2.98, "b": 4.91, "gamma": 90.0}}}, "ground_state": {"method": "r²SCAN", "program": "dft", "energy_above_hull_meV_per_atom": 0, "magnetic_order": "none"}, "notes_on_the_results": {"notes": ["Another cut of this face gives 2.25 J/m².", "Another cut of this face gives 2.35 J/m²."]}, "run_times": {"this_property": ["The learned potential PET-OMat, first guess at the structure, which DFT may not use (4 atoms): 7 s on 4 vCPUs (Intel Xeon).", "The learned potential PET-OMat, screening and relaxations of candidate slabs, 3 runs (at most 112 atoms): from 27 s (1 face) to 2.4 min (12 faces) on 16 vCPUs, summing to 4.2 min.", "r²SCAN relaxation in a fixed cell, 5 runs (cell with vacuum): from 17 s (12 atoms, 169 k-points, 5 steps) to 59 s (48 atoms, 52 k-points, 7 steps) on 16 vCPUs (AMD EPYC), summing to 3.0 min.", "r²SCAN single point, 6 runs: from 16 s (8 atoms, 2,622 k-points) to 51 s (48 atoms, 114 k-points, cell with vacuum) on 16 vCPUs (AMD EPYC), summing to 3.1 min.", "r²SCAN single point, 3 runs (4 atoms): from 20 s (5,054 k-points) to 53 s (5,130 k-points) on 4 vCPUs (AMD EPYC), summing to 1.8 min.", "Together these used 2.9 vCPU-hours.", "These runs were for 5 cuts of its faces together."]}}